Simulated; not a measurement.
{"formula": "YPt2Ag", "space_group": "P4/mmm", "property": "Bader charges", "method": {"name": "r²SCAN, with Bader's analysis of the density", "program": "our DFT code", "known_error": "In our tests on over 100 crystals, our DFT code's and VASP's mean charges of an element differed by 0.01 e in the median, and by about 0.3 e at most, in perchlorates, where our DFT code's match a calculation with all the electrons."}, "notes": ["A Bader charge is not an oxidation state: in a salt it's usually smaller, and in an alloy it also counts how the atoms share the space.", "Our own script averages the atoms' charges, and gives any maximum of the density on a bond between two like atoms of a non-metal or metalloid to those atoms.", "Electrons between the atoms, as in an electride, count as an atom's unless the density has a maximum there.", "The values leave out spin–orbit coupling."], "structure": {"cell": {"a": 4.229, "c": 3.997}, "sites": [["Y", "1a", 0, 0, 0], ["Pt", "2e", 0, 0.5, 0.5], ["Ag", "1c", 0.5, 0.5, 0]], "relaxed_in": "r²SCAN", "starting_structure": "a calculated one from the Alexandria database"}, "values": {"mean_charges_e": {"Y": 1.8, "Pt": -0.87, "Ag": -0.06}, "mean_basin_volumes_Å3": {"Y": 12.8, "Pt": 21.0, "Ag": 16.6}}, "ground_state": {"method": "r²SCAN", "program": "our DFT code", "energy_above_hull_meV_per_atom": 62, "magnetic_order": "none"}, "run_times": {"this_property": ["Our DFT code, r²SCAN single point with Bader charges (4 atoms, 2,816 k-points): 17 s on 4 vCPUs (AMD EPYC)."]}}